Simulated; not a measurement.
{"formula": "V8Ga2C3N3", "space_group": "P-3m1", "property": "electric field gradients and quadrupole couplings", "method": {"name": "r²SCAN", "program": "dft", "known_error": "In our tests on 74 crystals, none a known magnet or with a U, 83 quadrupole couplings lay typically 10% from the measured ones, but small ones can be far off, and in four salts with nearly degenerate d orbitals Fe's Mössbauer splittings were mostly 1.6 to 3 times too large."}, "notes": ["The gradients are for atoms at rest. Vzz is the tensor's principal value of largest size. A coupling is the size of eQVzz/h, for the isotope's tabulated quadrupole moment Q (Stone, IAEA, INDC(NDS)-0833, 2021). A site's number counts its element's sites in the structure's order.", "The gradients are those of the magnetic state, whose order, uneven filling of the orbitals or slight distortion can give a site a gradient or an asymmetry that the structure's symmetry forbids. Where it makes a site's atoms differ, the largest is given. An NQR line leaves out the hyperfine field of that order, which would split it.", "The remaining notes are on the crystal's structure and ground state.", "r²SCAN can give a metal moments that are too large, or that the real one lacks, and can choose the wrong order."], "caution": "Some of these results are doubtful; see the notes after them.", "structure": {"cell": {"a": 2.91, "c": 22.612}, "sites": [["V", "2c", 0, 0, 0.1549], ["V", "2c", 0, 0, 0.3423], ["V", "2d", "1/3", "2/3", 0.0545], ["V", "2d", "1/3", "2/3", 0.4461], ["Ga", "2d", "1/3", "2/3", 0.2487], ["C", "1a", 0, 0, 0], ["C", "2d", "1/3", "2/3", 0.8918], ["N", "1b", 0, 0, 0.5], ["N", "2d", "1/3", "2/3", 0.6087]], "relaxed_in": "r²SCAN", "starting_structure": "a calculated one from the Open Quantum Materials Database"}, "values": {"sites": {"V1": {"Vzz_1e21_V_per_m2": 1.32, "asymmetry": 0.06, "isotope": "51V", "quadrupole_coupling_size_MHz": 1.66, "highest_NQR_line_MHz": 0.355}, "V2": {"Vzz_1e21_V_per_m2": -2.08, "asymmetry": 0.92, "isotope": "51V", "quadrupole_coupling_size_MHz": 2.62, "highest_NQR_line_MHz": 0.51}, "V3": {"Vzz_1e21_V_per_m2": -0.92, "asymmetry": 0.03, "isotope": "51V", "quadrupole_coupling_size_MHz": 1.16, "highest_NQR_line_MHz": 0.248}, "V4": {"Vzz_1e21_V_per_m2": -0.81, "asymmetry": 0.63, "isotope": "51V", "quadrupole_coupling_size_MHz": 1.02, "highest_NQR_line_MHz": 0.21}, "Ga": {"Vzz_1e21_V_per_m2": -13.7, "asymmetry": 0.05, "Vzz_axis": "along c", "isotope": "69Ga", "quadrupole_coupling_size_MHz": 56.8, "highest_NQR_line_MHz": 28.4}, "C1": {"Vzz_1e21_V_per_m2": -0.35, "asymmetry": 0.03}, "C2": {"Vzz_1e21_V_per_m2": 0.18, "asymmetry": 0.02}, "N1": {"Vzz_1e21_V_per_m2": 0.28, "asymmetry": 0.94, "isotope": "14N", "quadrupole_coupling_size_MHz": 0.137, "highest_NQR_line_MHz": 0.135}, "N2": {"Vzz_1e21_V_per_m2": 0.52, "asymmetry": 0.36, "isotope": "14N", "quadrupole_coupling_size_MHz": 0.255, "highest_NQR_line_MHz": 0.214}}}, "ground_state": {"method": "r²SCAN", "program": "dft", "energy_above_hull_meV_per_atom": 59, "magnetic_order": "antiferromagnetic"}, "notes_on_the_results": {"notes": ["By Löwdin's projections, Ga's p orbital along the axis of Vzz holds 1.05 electrons, and the two across it 0.67 each on average. These counts move charge from anions to cations, so they compare only between sites with like neighbours, and to about 0.03 electron. In our tests such counts followed large changes of a gradient, but not always those of about 10%.", "At V1, V2, V3, V4, C1, C2, N1 and N2, a coarser mesh of k-points may change the gradient by up to a quarter, or by 0.04 × 10²¹ V/m² where it is small.", "Where the asymmetry is near 1, Vzz's sign and axis say little.", "The remaining notes are on the crystal's structure and ground state.", "In its magnetic order, a distortion strains the crystal by up to 0.5% and shifts atoms by up to 0.09 Å, which is averaged out in the structure that is given."]}, "run_times": {"this_property": ["r²SCAN single point with electric field gradients, 2 runs (32 atoms, spin-polarised): 86 s (196 k-points) and 1.9 min (324 k-points) on 16 vCPUs.", "r²SCAN single point (32 atoms, 576 k-points, spin-polarised): 4.2 min on 16 vCPUs (AMD EPYC).", "Together these used 2.0 vCPU-hours."]}}